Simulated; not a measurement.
{"formula": "GeSe", "space_group": "Pnma", "property": "a dopant's or impurity's charge states, levels and formation energy", "of": {"defect": "Li on Ge's site"}, "series": ["Guests on Ge's site in GeSe (Pnma)", "Li on Ge's site in different crystals"], "results": {"r²SCAN+rVV10": {"method": {"name": "r²SCAN+rVV10 supercell at one k-point, searched from several starting structures in PBEsol, corrected for its size, and set against HSE06's band edges, with the energies of the states that are stable or nearly so from a larger supercell of 96 atoms at four k-points", "program": "VASP 6.6.1 for the supercells and the alignment of the band edges, and our DFT code for the host's permittivities, gap in HSE06 and competing phases, with our own scripts for the search, the relaxations and the size correction", "known_error": "As it's run here, 23 levels of single acceptors were 0.20 eV from measured ones on average, or 48% of their mean depth, and mostly too deep. It gave no value for 1 more, which may be the harder ones. The tests of the method as it's run here weren't blind: the calculation, and our rules for which values count, were refined after results on those cases had been seen, though nothing was fitted to them. With earlier builds and no larger supercell, a blind test missed our pass mark on 15 acceptors, whose depths were 0.20 eV from measured ones on average (75% of the mean depth), and mostly too large. Formation energies were checked only for 8 interstitial 3d metals in Si, and were 0.43 eV (16%) from measured ones on average, and mostly too low.", "formation_energies": "They are VASP's, all raised by 0.01 eV, which is our DFT code's difference from it on single points at a charge of −1, each with its own elements. That is because VASP's PAW files here are lighter."}, "values": {"host_band_gap_in_HSE06_eV": 1.36, "stable_charges": [0, -1], "transition_levels": [{"charges": "0/-1", "rests_on": "a hydrogen-like model with r²SCAN's band mass", "above_valence_band_eV": 0.04, "below_conduction_band_eV": 1.31, "kind": "shallow acceptor"}], "formation_energy_with_fermi_level_at_valence_band_top_eV": {"0": 0.92, "-1": 0.96}, "formation_energy_with_fermi_level_in_mid_gap_eV": 0.28, "growth_for_these_energies": {"favours_the_defect": "most", "chemical_potentials_from_elements_at_0_K_eV": {"Li": -2.04, "Ge": 0.0}, "in_equilibrium_with": ["the phases into which the crystal would decompose, in its place", "elemental Ge", "solid GeSe₂ from the Materials Project", "solid LiGeSe₂"]}}, "bader_charges": {"method": "Bader's partition of r²SCAN+rVV10's density in our DFT code, on VASP's structures and spins, in units of e. They are usually much smaller than formal charges.", "by_the_cell's_charge": {"−1": {"guest": 0.89, "atom_that_it_replaces": 0.69, "nearest_neighbours": [{"element": "Se", "count": 3, "mean_charge": -0.85, "in_the_perfect_crystal": -0.69}]}}}, "second_code": {"method": "Our DFT code repeated the stable states in r²SCAN+rVV10 as single points on VASP's structures and spins, with its own PAW files and its own energies of the elements. It then searched each for a lower electronic state, with the spin free and the atoms held. The structures, the band edges, any change in a larger supercell and any hydrogen-like estimate are taken from the first calculation, so those aren't checked.", "formation_energy_from_the_elements_in_mid_gap": {"VASP_eV": -1.77, "dft_eV": -1.76, "difference_as_percent": 0.8}, "search_by_charge": {"−1": "It found no state more than 0.05 eV lower."}}}, "HSE06": {"method": {"name": "HSE06 supercell at one k-point, with the atoms relaxed from where r²SCAN+rVV10 left them after a search in PBEsol, and corrected for its size, with r²SCAN+rVV10's changes of energy in a larger supercell of 96 atoms at four k-points", "program": "Our DFT code, after the semilocal runs in VASP 6.6.1, with our own scripts for the search, the relaxations and the size correction", "known_error": "As it's run here, 22 levels of single acceptors were 0.12 eV from measured ones on average, or 29% of their mean depth. It gave no value for 2 more, which may be the harder ones. The tests of the method as it's run here weren't blind: the calculation, and our rules for which values count, were refined after results on those cases had been seen, though nothing was fitted to them."}, "values": {"host_band_gap_eV": 1.37, "stable_charges": [0, -1], "transition_levels": [{"charges": "0/-1", "rests_on": "a hydrogen-like model with r²SCAN's band mass", "above_valence_band_eV": 0.04, "below_conduction_band_eV": 1.32, "kind": "shallow acceptor"}]}}, "DD-RSH-CAM": {"method": {"name": "DD-RSH-CAM supercell at one k-point, with the atoms relaxed from where r²SCAN+rVV10 left them after a search in PBEsol, and corrected for its size, with r²SCAN+rVV10's changes of energy in a larger supercell of 96 atoms at four k-points", "program": "Our DFT code, after the semilocal runs in VASP 6.6.1, with our own scripts for the search, the relaxations and the size correction", "known_error": "As it's run here, 20 levels of single acceptors were 0.53 eV from measured ones on average, or 122% of their mean depth, and mostly too deep. We count that as a miss. It gave no value for 4 more, which may be the harder ones. The tests of the method as it's run here weren't blind: the calculation, and our rules for which values count, were refined after results on those cases had been seen, though nothing was fitted to them."}, "values": {"host_band_gap_eV": 1.31, "stable_charges": [0, -1], "transition_levels": [{"charges": "0/-1", "rests_on": "a hydrogen-like model with r²SCAN's band mass", "above_valence_band_eV": 0.04, "below_conduction_band_eV": 1.26, "kind": "shallow acceptor"}]}}}, "formation_energy_from_the_elements_in_mid_gap": {"about": "The guest comes from its element at 0 K, and any atom that it replaces returns to its own, so no compound limits their chemical potentials. The Fermi level is in the middle of HSE06's gap, and each method has its own lowest charge there. The elements have r²SCAN's structures and magnetic orders in each method, but for weak moments and moves worth under 0.05 eV, and any change that r²SCAN found in a larger supercell is added in each. Unless it's noted otherwise, the r²SCAN and rev-vdW-DF2 values are VASP's, shifted by our DFT code's difference from it on single points in r²SCAN. The HSE06 value comes from the same code and supercells as its levels, with no dispersion forces. The rev-vdW-DF2 value comes from single points in VASP on r²SCAN's structures and spins, at each charge within 0.5 eV of the lowest in r²SCAN. HSE06's and rev-vdW-DF2's formation energies haven't been checked against measurements.", "r²SCAN+rVV10": {"program": "VASP, shifted towards our DFT code", "charge": -1, "energy_eV": -1.76}, "HSE06": {"program": "our DFT code", "charge": -1, "energy_eV": -1.7, "by_charge_with_fermi_level_at_valence_band_top_eV": {"−1": -1.02}}, "rev-vdW-DF2": {"program": "VASP, shifted towards our DFT code", "charge": -1, "energy_eV": -1.34}, "agreement": {"on_the_sign": "they agree", "spread_eV": 0.42, "spread_as_percent_of_the_mean_size": 26}}, "explaining_quantities": {"about": "These are for the first supercell, and the charges that came out stable, except those whose energy is only an estimate. Each functional relaxes from the last one's structure, and stops once it's predicted to gain under 8 meV more (16 in r²SCAN, after its first step), so distances may be a few hundredths of an Å off its own minimum, or still the last one's. One k-point can split bonds that should be equal, by as much as 6% for a soft centre in a narrow gap, and so a splitting of that size doesn't show a real distortion. A guest's move off its site may be false too. Orbitals are Kohn–Sham ones at the supercell's one k-point, which misses the band edges, and count from that functional's own valence-band top with no correction for the cell's charge, so they aren't transition levels. The nearest atoms needn't all be bonded.", "host_band_edges_on_r²SCAN+rVV10's_structure_with_the_mean_potentials_aligned": {"r²SCAN+rVV10": {"valence_band_top_eV": 0.0, "conduction_band_bottom_eV": 1.02}, "HSE06": {"valence_band_top_eV": -0.15, "conduction_band_bottom_eV": 1.21}}, "host_static_permittivity_in_r²SCAN_principal_values": [16.9, 17.6, 22.3], "r²SCAN+rVV10": {"moments_and_shares": "within VASP's atomic spheres", "nearest_atoms_of_the_replaced_atom_Å": {"Se": [2.54, 2.55, 2.56]}, "by_charge": {"-1": {"nearest_atoms_Å": {"Se": [2.53, 2.53]}, "guest_off_its_site_Å": 0.14, "largest_move_of_a_host_atom_Å": 0.14, "the_cell's_moment_μB": 0, "highest_filled_orbital": {"eV": -0.09, "percent_on_the_guest": 0}, "lowest_empty_orbital": {"eV": 1.44, "percent_on_the_guest": 0}}}}, "HSE06": {"moments_and_shares": "Hirshfeld's and Voronoi's, in our DFT code", "nearest_atoms_of_the_replaced_atom_Å": {"Se": [2.53, 2.55, 2.56]}, "by_charge": {"-1": {"nearest_atoms_Å": {"Se": [2.52, 2.53]}, "guest_off_its_site_Å": 0.16, "largest_move_of_a_host_atom_Å": 0.15, "the_cell's_moment_μB": 0, "highest_filled_orbital": {"eV": -0.11, "percent_on_the_guest": 1}, "lowest_empty_orbital": {"eV": 1.79, "percent_on_the_guest": 0}}}}, "DD-RSH-CAM": {"moments_and_shares": "Hirshfeld's and Voronoi's, in our DFT code", "nearest_atoms_of_the_replaced_atom_Å": {"Se": [2.54, 2.55, 2.56]}, "by_charge": {"-1": {"nearest_atoms_Å": {"Se": [2.52, 2.53]}, "guest_off_its_site_Å": 0.15, "largest_move_of_a_host_atom_Å": 0.14, "the_cell's_moment_μB": 0, "highest_filled_orbital": {"eV": -0.09, "percent_on_the_guest": 1}, "lowest_empty_orbital": {"eV": 1.73, "percent_on_the_guest": 0}}}}}, "structure": {"host": {"relaxed_in": "r²SCAN+rVV10", "relaxed_by": "our DFT code", "cell": {"a": 10.967, "b": 3.797, "c": 4.549}, "sites": [["Ge", "4c", 0.1245, 0.25, 0.1161], ["Se", "4c", 0.3517, 0.25, 0.9891]], "starting_structure": "a measured one from the Crystallography Open Database"}, "defect_in_r²SCAN+rVV10": {"supercell_vectors_Å": [[0.0, -3.797, -9.098], [0.0, -11.391, 0.0], [-10.967, 0.0, -4.549]], "the_16_nearest_atoms_from_the_guest_by_charge_Å": {"-1": [["Se", 2.39, 0.0, -0.76], ["Se", 0.21, 1.94, 1.61], ["Se", 0.16, -1.96, 1.6], ["Se", -3.07, -0.05, 1.71], ["Ge", -2.78, 1.82, -1.15], ["Se", 0.28, 1.88, -2.98], ["Ge", -2.76, -1.93, -1.17], ["Se", 0.3, -1.91, -3.0], ["Ge", -0.05, 3.77, -0.05], ["Ge", -0.1, -3.81, -0.04], ["Ge", 2.62, -1.89, 2.1], ["Ge", 2.64, 1.92, 2.14], ["Ge", 2.76, 1.88, -2.37], ["Ge", 2.79, -1.87, -2.36], ["Se", -3.17, -0.05, -2.85], ["Ge", -0.05, -0.01, 4.41]]}}}, "notes": {"on all the methods": ["Charges from +1 to −1 were calculated, in a supercell of 48 atoms whose images lie 9.9 Å apart. There, at one mean-value k-point, away from Γ, VASP relaxed 15 defect structures with PBEsol, and then, with r²SCAN+rVV10, the best at each charge that the defect held. A relaxation stops, often at its first step in the second functional, once it is predicted to gain under 4 meV more in the first or 8 meV in the second (16 after its first step), and that gain is counted. One that runs out of steps may have up to 50 meV left. The size correction (after Kumagai and Oba) uses a static permittivity of 17 to 22 by axis. Of the structures in PBEsol, 4 began from random distortions, at a charge of −1. Where PBEsol left other forms near the best there, the lowest few were relaxed in r²SCAN+rVV10 too. That stage found no clearly lower state that is counted. Since the first supercell's size can decide between close structures, two more of them, at a charge of −1, were relaxed in r²SCAN+rVV10 in a larger one too. No clearly lower state came of that.", "Only the nearest neighbours are listed, so longer bonds may be left out.", "Every value leaves out spin–orbit coupling, which in r²SCAN+rVV10 narrows the host's gap by 0.02 eV (2%).", "The host was relaxed with its symmetry kept. On a coarser k-mesh that both codes took, VASP's gap with the supercell's PAW files differs from our DFT code's in HSE06 by −0.004 eV (−0.3%), and in DD-RSH-CAM by +0.037 eV (+2.8%).", "DD-RSH-CAM's share of exact exchange comes from the electronic permittivity in r²SCAN, and wasn't made self-consistent. Fitted to the screening in the random-phase approximation on r²SCAN's bands, its inverse range is 1.23 Å⁻¹.", "The search can still miss a lower structure. In 91 settled defects of a random sample, twelve further random starting structures at each charge that they held lowered the least energy at some Fermi level by over 0.1 eV in 11, in r²SCAN's first supercell. The median of those falls was 0.4 eV (17% of the gap), and the largest 1.9 eV. Counting unstable charges too, 27 of 424 states fell by over 0.1 eV. This record's values include no such further random structures.", "To scale any error here, 0.1 eV is 7.4% of this crystal's gap in HSE06. The tests and other runs of ours that the methods' notes cite mostly used earlier builds of the programs."], "on r²SCAN+rVV10": ["Aligned by the mean electrostatic potential, HSE06's valence-band top lies 0.15 eV below r²SCAN+rVV10's, and its conduction-band bottom 0.19 eV above r²SCAN+rVV10's, whose gap is 1.02 eV with the supercell's settings. Unless it is said below, a deep level stays put while those edges move, so its depth changes by that edge's shift.", "With r²SCAN+rVV10, VASP also relaxed the states that are stable or nearly so in a larger supercell, of 96 atoms whose images lie 14.2 Å apart, and corrected them likewise. That changed their energies by +0.02 eV at −1. In that cell they and the perfect crystal were last relaxed with four k-points in place of one, which by itself changed their energies by up to 0.02 eV. The results include those changes, while the structures are the first cell's. Any other charge takes the change of the nearest one that was repeated. Counting from the valence-band top, the first cell alone gave (0/−1) shallow, about 0.044 eV from the valence-band top by a hydrogen-like model.", "The level (0/−1) is shallow: no deeper state of its hole was found by a search that began in PBEsol, and a hydrogen-like model with a calculated band mass of 1.2 free-electron masses binds it by roughly 0.044 eV.", "At a charge of −1, it has 3 Se at 2.52 Å, where Ge had 3 Se at 2.56 Å.", "These energies put the crystal 12 meV per atom above its competing phases of other formulas, which is within the functional's error, so it is taken as level with them, which narrows the chemical potentials' range or fixes them.", "With the Fermi level less than 0.39 eV below the conduction-band bottom its energy is below zero, so it would form until it had pushed the Fermi level back.", "The chemical potentials rest on energies at 0 K in r²SCAN+rVV10, by our DFT code, of the elements, the host and any competing phases, each relaxed within its symmetry and searched for lower magnetic states in small cells. Those phases were picked from lists of known and predicted crystals by earlier calculations and learned potentials' estimates, so one may have been missed. Unmeasured cells that seem to be only the host with a little of the guest weren't counted."], "on HSE06": ["Our DFT code then relaxed the perfect cell and two of the defect's structures in HSE06, on the same lattice but without dispersion forces. The perfect cell's atoms moved by up to 0.02 Å, which gained 0.01 eV, and the defect's structures were given the same moves beforehand. The valence-band top and the gap of 1.37 eV are HSE06's by our DFT code for the crystal's own cell, whose atoms were relaxed likewise, but on a k-mesh and with its symmetry kept. That widened the gap by 0.01 eV.", "At each structure's end our DFT code searched for a lower electronic state, with the net spin free. The atoms were held in that search, so it can miss a state that is lower only once they have moved. For the states that count it found none more than 0.03 eV lower.", "With r²SCAN+rVV10, VASP also relaxed the states that are stable or nearly so in a larger supercell, of 96 atoms whose images lie 14.2 Å apart, and corrected them likewise. That changed their energies by +0.02 eV at −1. In that cell they and the perfect crystal were last relaxed with four k-points in place of one, which by itself changed their energies by up to 0.02 eV. HSE06 wasn't run in that cell, and its energies at those charges are given the same changes. Any other charge takes the change of the nearest one that was repeated.", "As the Fermi level rises through the gap, the defect's charge goes from 0 to −1. (0/−1) is shallow: no deeper state of its hole was found, and a hydrogen-like model with a calculated band mass of 1.2 free-electron masses binds it by roughly 0.044 eV. No positive state was found to be stable in the gap.", "Counting from the valence-band top, the study from r²SCAN+rVV10's energies, in HSE06's gap of 1.36 eV on r²SCAN's structure, has (0/−1) shallow, about 0.044 eV from the valence-band top by a hydrogen-like model.", "At a charge of −1, it has 3 Se at 2.52 Å, where Ge had 3 Se at 2.55 Å.", "In HSE06 some of the charge is in a band at a charge of 0, so that state is left out.", "The defect's own relaxation in HSE06 gained 0.01 eV at −1.", "These further numbers aren't settled. A state at a charge of 0 isn't counted, since some of the charge is in a band. If it is counted, then by HSE06's own states, at 0 and −1, (0/−1) lies 0.10 eV above the valence-band top. The energy of so spread a hole depends on the cell. At its one k-point, the perfect crystal's highest filled level lies 0.16 eV below the valence-band top, and the hole gains up to 0.12 eV by exchange with itself.", "A shallow level's depth isn't the hybrid's own, since the model takes the mass and permittivity that the study in r²SCAN used."], "on DD-RSH-CAM": ["Our DFT code then relaxed the perfect cell and two of the defect's structures in DD-RSH-CAM, on the same lattice but without dispersion forces. The perfect cell's atoms moved by up to 0.02 Å, which gained 0.01 eV, and the defect's structures were given the same moves beforehand. The valence-band top and the gap of 1.31 eV are DD-RSH-CAM's by our DFT code for the crystal's own cell, whose atoms were relaxed likewise, but on a k-mesh and with its symmetry kept. That hardly changed the gap. DD-RSH-CAM's share of exact exchange falls from 100% at short range to 8% at long range, which is the inverse of the crystal's electronic permittivity, and is half way between at 0.4 Å.", "At each structure's end our DFT code searched for a lower electronic state, with the net spin free. The atoms were held in that search, so it can miss a state that is lower only once they have moved. For the states that count it found none more than 0.03 eV lower.", "With r²SCAN+rVV10, VASP also relaxed the states that are stable or nearly so in a larger supercell, of 96 atoms whose images lie 14.2 Å apart, and corrected them likewise. That changed their energies by +0.02 eV at −1. In that cell they and the perfect crystal were last relaxed with four k-points in place of one, which by itself changed their energies by up to 0.02 eV. DD-RSH-CAM wasn't run in that cell, and its energies at those charges are given the same changes. Any other charge takes the change of the nearest one that was repeated.", "As the Fermi level rises through the gap, the defect's charge goes from 0 to −1. (0/−1) is shallow: no deeper state of its hole was found, and a hydrogen-like model with a calculated band mass of 1.2 free-electron masses binds it by roughly 0.044 eV. No positive state was found to be stable in the gap.", "Counting from the valence-band top, the study from r²SCAN+rVV10's energies, in HSE06's gap of 1.4 eV, has (0/−1) shallow, about 0.044 eV from the valence-band top by a hydrogen-like model.", "At a charge of −1, it has 3 Se at 2.52 Å, where Ge had 3 Se at 2.56 Å.", "In DD-RSH-CAM some of the charge is in a band at a charge of 0, so that state is left out.", "The defect's own relaxation in DD-RSH-CAM gained 0.01 eV at −1.", "These further numbers aren't settled. A state at a charge of 0 isn't counted, since some of the charge is in a band. If it is counted, then by DD-RSH-CAM's own states, at 0 and −1, (0/−1) lies 0.16 eV above the valence-band top. The energy of so spread a hole depends on the cell. At its one k-point, the perfect crystal's highest filled level lies 0.15 eV below the valence-band top, and the hole gains up to 0.14 eV by exchange with itself.", "A shallow level's depth isn't the hybrid's own, since the model takes the mass and permittivity that the study in r²SCAN used."]}, "run_times": ["HSE06 single point, with a search for lower states, in our DFT code (48 atoms): 161 s on 8 vCPUs (AMD EPYC).", "HSE06 relaxation, with a search for lower states, in our DFT code, 3 runs (48 atoms): 147 to 465 s each on 8 vCPUs (Intel Xeon).", "HSE06 band edges of the host in our DFT code (8 atoms): 8 s on 16 vCPUs (AMD EPYC).", "HSE06 relaxation of the host's own cell in our DFT code (8 atoms): 38 s on 8 vCPUs (Intel Xeon).", "HSE06 band edges of the host in our DFT code (8 atoms): 20 s on 8 vCPUs (AMD EPYC).", "DD-RSH-CAM single point, with a search for lower states, in our DFT code (48 atoms): 180 s on 8 vCPUs (AMD EPYC).", "DD-RSH-CAM relaxation, with a search for lower states, in our DFT code, 3 runs (48 atoms): 306 to 712 s each on 8 vCPUs (AMD EPYC, Intel Xeon).", "DD-RSH-CAM band edges of the host in our DFT code (8 atoms): 10 s on 16 vCPUs (AMD EPYC).", "DD-RSH-CAM relaxation of the host's own cell in our DFT code (8 atoms): 96 s on 8 vCPUs (Intel Xeon).", "DD-RSH-CAM band edges of the host in our DFT code (8 atoms): 53 s on 8 vCPUs (Intel Xeon).", "HSE06 single point of a reference in our DFT code, 2 runs (1 to 2 atoms): 7 to 16 s each on 8 vCPUs (AMD EPYC).", "r²SCAN+rVV10 single point, with a search for lower states, in our DFT code, 2 runs (48 atoms): 45 to 133 s each on 8 vCPUs (AMD EPYC, Intel Xeon).", "r²SCAN+rVV10 single point of a reference in our DFT code, 2 runs (1 to 2 atoms): 3 to 7 s each on 8 vCPUs (AMD EPYC, Intel Xeon)."]}